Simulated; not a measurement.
{"formula": "AgC3O4N", "space_group": "Pbca", "property": "Bader charges", "method": {"name": "r²SCAN, with Bader's analysis of the density", "program": "our DFT code", "known_error": "In our tests on over 100 crystals, our DFT code's and VASP's mean charges of an element differed by 0.01 e in the median, and by about 0.3 e at most, in perchlorates, where our DFT code's match a calculation with all the electrons."}, "notes": ["Sites are numbered by element in the order of the structure's list, and are given only where an element's atoms differ by 0.05 e or more.", "A Bader charge is not an oxidation state: in a salt it's usually smaller, and in an alloy it also counts how the atoms share the space.", "Our own script averages the atoms' charges, and gives any maximum of the density on a bond between two like atoms of a non-metal or metalloid to those atoms.", "The remaining notes are on the crystal's structure and ground state.", "r²SCAN puts Cu's and Ag's filled d levels too high, so such a compound's gap is typically 0.8 to 1.5 eV too narrow, and can close."], "values": {"mean_charges_e": {"Ag": 0.82, "C": 0.77, "O": -0.84, "N": 0.25}, "charges_of_unlike_sites_e": {"C1": 0.97, "C2": 1.01, "C3": 0.31, "O1": -1.17, "O2": -0.5, "O3": -1.16, "O4": -0.55}, "mean_basin_volumes_Å3": {"Ag": 18.3, "C": 7.3, "O": 13.5, "N": 7.0}}, "structure": {"cell": {"a": 7.051, "b": 15.008, "c": 7.672}, "sites": [["Ag", "8c", 0.0802, 0.2083, 0.1002], ["C", "8c", 0.0145, 0.5956, 0.0377], ["C", "8c", 0.0707, 0.0296, 0.3304], ["C", "8c", 0.0768, 0.5628, 0.8742], ["O", "8c", 0.0155, 0.6748, 0.0843], ["O", "8c", 0.1312, 0.6089, 0.5929], ["O", "8c", 0.1366, 0.0616, 0.1959], ["O", "8c", 0.2319, 0.6928, 0.8045], ["N", "8c", 0.1504, 0.6234, 0.7502]], "relaxed_in": "r²SCAN", "starting_structure": "a measured one from the Crystallography Open Database"}, "ground_state": {"method": "r²SCAN", "program": "our DFT code", "energy_above_hull_meV_per_atom": 613, "magnetic_order": "none"}, "run_times": {"this_property": ["Our DFT code, r²SCAN single point with Bader charges (72 atoms, 48 k-points): 52 s on 16 vCPUs (AMD EPYC)."]}}